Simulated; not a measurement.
{"formula": "Mg3Nb2O8", "space_group": "C2/m", "property": "dielectric response", "method": {"name": "r²SCAN perturbation theory, at 0 K", "program": "dft", "known_error": "In our tests against measurements, in r²SCAN, electronic permittivities under 5, in transition metals' compounds, were typically 10% off (4 crystals), and static ones under 20 were 4% off (85, mostly measured at room temperature)."}, "notes": ["The indices and the reflectance, at normal incidence, hold well below the gap and above the vibrations, and the polarisability is by Clausius and Mossotti's relation. A single permittivity is a mean over directions, and the single index and the reflectance follow from the mean electronic permittivity. The principal indices are listed lowest first, and the birefringence is their spread.", "Tensors have x along a and y in the plane of a and b, and a Born tensor is that of the atom at its site's listed position, with a row for each direction of the field. An element's sites are numbered in the structure's order.", "The listed frequencies are harmonic, at Γ and transverse, with each degenerate set given once. Stability away from Γ wasn't calculated.", "The remaining notes are on the crystal's structure and ground state.", "In a wide-gap oxide of Ti, V, Nb, Ta, Mo or W, the gap in r²SCAN is typically 0 to 15% below the measured edge of absorption, by our tests."], "structure": {"cell": {"a": 10.475, "b": 6.077, "c": 5.173, "beta": 111.57}, "sites": [["Mg", "2a", 0, 0, 0], ["Mg", "4h", 0, 0.2569, 0.5], ["Nb", "4i", 0.3113, 0, 0.8488], ["O", "4i", 0.1157, 0, 0.7447], ["O", "4i", 0.3834, 0, 0.2315], ["O", "8j", 0.1182, 0.2521, 0.2545]], "relaxed_in": "r²SCAN", "starting_structure": "a calculated one from the Alexandria database"}, "values": {"static_permittivity": 8.53, "electronic_permittivity": 3.46, "ionic_permittivity": 5.07, "refractive_index": 1.86, "principal_refractive_indices": [1.836, 1.86, 1.881], "birefringence": 0.045, "reflectance_below_the_gap": 0.09, "electronic_polarisability_Å3_per_formula_unit": 16.5, "static_permittivity_tensor": [[9.23, 0, 0.59], [0, 8.01, 0], [0.59, 0, 8.34]], "electronic_permittivity_tensor": [[3.54, 0, -0.01], [0, 3.46, 0], [-0.01, 0, 3.37]], "born_charges_e": [{"site": "Mg1", "mean": 2.4, "tensor": [[2.71, 0, 0.03], [0, 2.95, 0], [-0.06, 0, 1.56]]}, {"site": "Mg2", "mean": 2.38, "tensor": [[2.42, 0, 0.1], [0, 1.99, 0], [0.08, 0, 2.73]]}, {"site": "Nb", "mean": 4.14, "tensor": [[4.31, 0, -0.06], [0, 4.12, 0], [0, 0, 3.99]]}, {"site": "O1", "mean": -2.12, "tensor": [[-3.25, 0, -0.56], [0, -1.6, 0], [-0.44, 0, -1.5]]}, {"site": "O2", "mean": -1.83, "tensor": [[-1.18, 0, -0.01], [0, -1.15, 0], [-0.22, 0, -3.15]]}, {"site": "O3", "mean": -1.89, "tensor": [[-1.82, -0.75, 0.26], [-0.85, -2.42, 0.45], [0.31, 0.42, -1.42]]}], "infrared_active_frequencies_cm-1": [206, 222, 228, 264, 277, 302, 315, 368, 372, 385, 386, 411, 440, 446, 642, 722, 740, 848], "permittivity_that_each_adds": [0.12, 0.0, 0.31, 0.16, 0.24, 0.16, 0.21, 1.07, 0.03, 0.52, 0.56, 0.18, 0.19, 0.08, 0.51, 0.36, 0.35, 0.03], "other_optical_frequencies_cm-1": [125, 139, 188, 206, 249, 283, 296, 338, 351, 367, 391, 423, 457, 462, 675, 727, 757, 853], "highest_polar_longitudinal_frequency_cm-1": 881}, "ground_state": {"method": "r²SCAN", "program": "dft", "energy_above_hull_meV_per_atom": 47, "magnetic_order": "none"}, "notes_on_the_results": {"notes": ["Of the 5.07 that the ions add to the mean permittivity, 1.07 comes from the vibration at 368 cm⁻¹ (kinetic energy 75% Mg and 21% O), 0.56 from that at 386 cm⁻¹ (64% O and 35% Mg) and 0.52 from that at 385 cm⁻¹ (61% O and 38% Mg). The lowest vibration that adds 0.1 or more is at 206 cm⁻¹ (52% Mg, 35% O and 13% Nb), and adds 0.12. The polar vibrations' mean frequency, weighted by what each adds and taken over inverse squares, is 363 cm⁻¹.", "The lowest optical vibration's kinetic energy is 67% Nb and 23% O, and the highest one's 99% O.", "The structure's symmetry forbids piezoelectricity."]}, "run_times": {"this_property": ["r²SCAN DFPT Γ-point phonons, permittivity and Born charges with their ground state (13 atoms, 64 k-points, further k-points of its own for the field's response): 80 s on 4 vCPUs (Intel Xeon 6975P-C)."]}}